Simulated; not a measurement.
{"formula": "TaZn2Al", "space_group": "P4/mmm", "property": "plasma frequency and Fermi velocity", "method": {"name": "r²SCAN", "program": "The DFT code and BoltzTraP2 26.3.1", "known_error": "In our tests on 28 metals, its plasma frequencies missed the measured ones by 13% in the median and were mostly too high, most of all in the magnets Fe and FeSn, at 1.7 and 2.6 times the measured."}, "notes": ["BoltzTraP2 interpolated the bands from 308 irreducible k-points. The sums over the Fermi surface are at 300 K, without spin–orbit coupling. The plasma frequency is Drude's, unscreened. All electrons are taken to have one mean free path λ, which isn't calculated. Correlations that make electrons heavier are left out."], "structure": {"cell": {"a": 3.889, "c": 3.941}, "sites": [["Ta", "1a", 0, 0, 0], ["Zn", "2e", 0, 0.5, 0.5], ["Al", "1c", 0.5, 0.5, 0]], "relaxed_in": "r²SCAN", "starting_structure": "a calculated one, made by putting other elements into a structure from the Materials Project or the Crystallography Open Database and relaxing it with the learned potential PET-OMat"}, "values": {"plasma_frequency_eV": 5.27, "rms_fermi_velocity_1e5_m_per_s": 8.78, "resistivity_times_mean_free_path_1e-16_ohm_m2": 16.7, "lowest_plasma_frequency_eV": 5.17, "highest_plasma_frequency_eV": 5.32, "resistivity_times_mean_free_path_along_best_axis_1e-16_ohm_m2": 16.5, "resistivity_times_mean_free_path_along_worst_axis_1e-16_ohm_m2": 17.1}, "ground_state": {"method": "r²SCAN", "program": "dft", "energy_above_hull_meV_per_atom": 43, "magnetic_order": "none"}, "notes_on_the_results": {"notes": ["The plasma frequency is 5.32 eV in the ab plane and 5.17 along c, with a root mean square of 5.27. On their own k-mesh, these sums have 0.21 states per eV and atom at the Fermi level.", "The resistivity times λ is 16.5 × 10⁻¹⁶ Ω m² in the ab plane and 17.1 along c, with a harmonic mean of 16.7."]}, "run_times": {"this_property": ["r²SCAN single point with band energies, 3 runs (4 atoms, 686 k-points): from 8 s (bands at 308 k-points) to 12 s (bands at 320 k-points) on 4 vCPUs (AMD EPYC), summing to 29 s.", "BoltzTraP2, band interpolation and Boltzmann transport, 2 runs (4 atoms, 2 bands): 7 s (128 irreducible k-points) and 9 s (308 irreducible k-points) on 4 vCPUs (AMD EPYC).", "Together these used 3.0 vCPU-minutes."]}}